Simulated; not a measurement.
{"series": "HfO2 with n La on cation sites and n F on anion sites, in a cell of 32 formula units, stress-free", "what_changes": "the number n", "about": "These values are gathered from the members' own records, and the series may have further members that aren't given here. A pair of members is compared in the methods that have both. The methods disagree on it if two put it in opposite orders, each by more than any stated margin, and it's otherwise too close to tell if one is within that margin. Signs are counted likewise. A percentage is null where the mean size is within the margin. Agreement between methods doesn't show that they're right.", "quantities": [{"quantity": "the monoclinic (P2₁/c) phase's energy over the polar phase's, in meV per formula unit", "methods_and_checks": ["DFT, from structures that the learned potential PET-MAD proposed. Each semilocal functional has its own relaxations, and any other method is a single point on those of r²SCAN+rVV10. The nearest checks against measurements follow, for r²SCAN+rVV10. The tetragonal phase's energy over the monoclinic's at 0 K, against the heats of that change in hot HfO2 and ZrO2: 28% too high on 2 values (mark 30%); the change is 98% off. This missed our marks. Whether the dopants with which one lab found a high remanent polarisation (Y, La, Sr, Ba, Nd, Sm and Er) favour polar over monoclinic HfO2, at 6.25%, more than those with a low one (Al, Ga, In, Mg, Co and Ni): 42 of 42 pairs go the right way. This met our marks. The order within either group wasn't tested. Which way HfO2's phases move with more Y, Sr, Ba, Mg or Ce, against experiment: 5 of 6 go the right way. This met our marks. The wrong one is Mg's."], "members": [{"member": "n = 0 (Hf32O64)", "r²SCAN+rVV10": -44.2, "r²SCAN": -61.7, "PBEsol": -60.8, "LDA": -49.6, "HSE06": -69.3, "RPA@r²SCAN": -45.1}, {"member": "n = 1 (Hf31LaO63F)", "r²SCAN+rVV10": -35.6, "r²SCAN": -52.8, "PBEsol": -52.1, "LDA": -40.5, "HSE06": -60.6}, {"member": "n = 2 (Hf30La2O62F2)", "r²SCAN+rVV10": -23.8, "r²SCAN": -41.6, "PBEsol": -41.2, "LDA": -28.0, "HSE06": -52.2}, {"member": "n = 4 (Hf28La4O60F4)", "r²SCAN+rVV10": -18.0, "r²SCAN": -35.3, "PBEsol": -34.1, "LDA": -19.9, "HSE06": -49.4}], "agreement": {"margin": 2.0, "all methods": {"on_each_member's_sign": {"agree": 4, "disagree": 0}, "on_each_pair's_order": {"agree": 6, "disagree": 0}}, "r²SCAN against r²SCAN+rVV10": {"on_each_member's_sign": {"agree": 4, "disagree": 0}, "on_each_pair's_order": {"agree": 6, "disagree": 0}, "mean_difference": -17.4, "mean_absolute_difference_as_percent_of_the_mean_size": 57.4, "mean_absolute_difference_in_changes_between_members_as_percent_of_their_mean_size": 2.2}, "PBEsol against r²SCAN+rVV10": {"on_each_member's_sign": {"agree": 4, "disagree": 0}, "on_each_pair's_order": {"agree": 6, "disagree": 0}, "mean_difference": -16.6, "mean_absolute_difference_as_percent_of_the_mean_size": 54.8, "mean_absolute_difference_in_changes_between_members_as_percent_of_their_mean_size": 4.4}, "LDA against r²SCAN+rVV10": {"on_each_member's_sign": {"agree": 4, "disagree": 0}, "on_each_pair's_order": {"agree": 6, "disagree": 0}, "mean_difference": -4.1, "mean_absolute_difference_as_percent_of_the_mean_size": 13.5, "mean_absolute_difference_in_changes_between_members_as_percent_of_their_mean_size": 12.4}, "HSE06 against r²SCAN+rVV10": {"on_each_member's_sign": {"agree": 4, "disagree": 0}, "on_each_pair's_order": {"agree": 6, "disagree": 0}, "mean_difference": -27.5, "mean_absolute_difference_as_percent_of_the_mean_size": 90.4, "mean_absolute_difference_in_changes_between_members_as_percent_of_their_mean_size": 24.9}}}, {"quantity": "the tetragonal (P4₂/nmc) phase's energy over the polar phase's, in meV per formula unit", "methods_and_checks": ["DFT, from structures that the learned potential PET-MAD proposed. Each semilocal functional has its own relaxations, and any other method is a single point on those of r²SCAN+rVV10. The nearest checks against measurements follow, for r²SCAN+rVV10. The tetragonal phase's energy over the monoclinic's at 0 K, against the heats of that change in hot HfO2 and ZrO2: 28% too high on 2 values (mark 30%); the change is 98% off. This missed our marks. Whether the dopants with which one lab found a high remanent polarisation (Y, La, Sr, Ba, Nd, Sm and Er) favour polar over monoclinic HfO2, at 6.25%, more than those with a low one (Al, Ga, In, Mg, Co and Ni): 42 of 42 pairs go the right way. This met our marks. The order within either group wasn't tested. Which way HfO2's phases move with more Y, Sr, Ba, Mg or Ce, against experiment: 5 of 6 go the right way. This met our marks. The wrong one is Mg's."], "members": [{"member": "n = 0 (Hf32O64)", "r²SCAN+rVV10": 81.3, "r²SCAN": 82.7, "PBEsol": 75.3, "LDA": 68.3, "HSE06": 77.2, "RPA@r²SCAN": 74.4}, {"member": "n = 1 (Hf31LaO63F)", "r²SCAN+rVV10": 71.9, "r²SCAN": 70.3, "PBEsol": 65.5, "LDA": 61.1, "HSE06": 67.6}, {"member": "n = 2 (Hf30La2O62F2)", "note": "Its own record lists a doubt. Of the Hf and Zr that could have eight bonds in the tetragonal cell, fewer keep them in r²SCAN (20%) and PBEsol (27%) than in r²SCAN+rVV10 (77%). So that cell has distorted there, and part of the difference between the functionals is one of structure.", "r²SCAN+rVV10": 60.5, "PBEsol": 49.0, "LDA": 47.5, "HSE06": 57.7}, {"member": "n = 4 (Hf28La4O60F4)", "note": "Its own record lists a doubt. The cell that is listed as tetragonal is so only on average. It has distorted with the cell's own period, and only 29% of the Hf and Zr that could have eight bonds keep them. An undistorted tetragonal phase would lie higher.", "r²SCAN+rVV10": 15.6, "r²SCAN": 17.2, "PBEsol": 12.0, "LDA": 6.1, "HSE06": 14.4}]}, {"quantity": "the polar phase's gap, in eV", "methods_and_checks": ["DFT, from structures that the learned potential PET-MAD proposed. Each semilocal functional has its own relaxations, and any other method is a single point on those of r²SCAN+rVV10. The gap counts a defect's level. The nearest checks against measurements follow. The HSE06 gap, against a film of Hf0.5Zr0.5O2: 6% too high on 1 value (mark 10%). This met our marks."], "members": [{"member": "n = 0 (Hf32O64)", "r²SCAN+rVV10": 4.98, "r²SCAN": 4.98, "PBEsol": 4.38, "LDA": 4.37, "HSE06": 6.14, "G₀W₀@r²SCAN": 6.47}, {"member": "n = 1 (Hf31LaO63F)", "r²SCAN+rVV10": 4.86, "r²SCAN": 4.87, "PBEsol": 4.28, "LDA": 4.25, "HSE06": 6.02}, {"member": "n = 2 (Hf30La2O62F2)", "r²SCAN+rVV10": 4.87, "r²SCAN": 4.9, "PBEsol": 4.29, "LDA": 4.26, "HSE06": 6.04}, {"member": "n = 4 (Hf28La4O60F4)", "r²SCAN+rVV10": 4.74, "r²SCAN": 4.76, "PBEsol": 4.18, "LDA": 4.14, "HSE06": 5.91}], "agreement": {"margin": 0.03, "all methods": {"on_each_member's_sign": {"agree": 4, "disagree": 0}, "on_each_pair's_order": {"agree": 5, "disagree": 0, "too_close_to_tell": 1}}, "r²SCAN against r²SCAN+rVV10": {"on_each_member's_sign": {"agree": 4, "disagree": 0}, "on_each_pair's_order": {"agree": 5, "disagree": 0, "too_close_to_tell": 1}, "mean_difference": 0.015, "mean_absolute_difference_as_percent_of_the_mean_size": 0.3, "mean_absolute_difference_in_changes_between_members_as_percent_of_their_mean_size": 13.7}, "PBEsol against r²SCAN+rVV10": {"on_each_member's_sign": {"agree": 4, "disagree": 0}, "on_each_pair's_order": {"agree": 5, "disagree": 0, "too_close_to_tell": 1}, "mean_difference": -0.58, "mean_absolute_difference_as_percent_of_the_mean_size": 11.9, "mean_absolute_difference_in_changes_between_members_as_percent_of_their_mean_size": 16.4}, "LDA against r²SCAN+rVV10": {"on_each_member's_sign": {"agree": 4, "disagree": 0}, "on_each_pair's_order": {"agree": 5, "disagree": 0, "too_close_to_tell": 1}, "mean_difference": -0.608, "mean_absolute_difference_as_percent_of_the_mean_size": 12.5, "mean_absolute_difference_in_changes_between_members_as_percent_of_their_mean_size": 4.1}, "HSE06 against r²SCAN+rVV10": {"on_each_member's_sign": {"agree": 4, "disagree": 0}, "on_each_pair's_order": {"agree": 5, "disagree": 0, "too_close_to_tell": 1}, "mean_difference": 1.16, "mean_absolute_difference_as_percent_of_the_mean_size": 24.0, "mean_absolute_difference_in_changes_between_members_as_percent_of_their_mean_size": 5.5}}}, {"quantity": "the barrier to uniform reversal by the tetragonal structure, in meV per formula unit", "methods_and_checks": ["DFT, from structures that the learned potential PET-MAD proposed. Each semilocal functional has its own relaxations, and any other method is a single point on those of r²SCAN+rVV10. A barrier is its top over the starting state, so it leaves out the larger climb from any lower structure on the way. Barriers have no measured values. The nearest checks against measurements follow, for r²SCAN+rVV10. The steepest slope of a uniform reversal's energy against its polarisation, on the route where it's least, against the coercive fields along c of (111) HfO2 films with Ce, Y or Zr: 7.7 times as large on 5 values (mark 50%). This missed our marks. Films switch by nuclei and moving walls."], "members": [{"member": "n = 0 (Hf32O64)", "r²SCAN+rVV10": 85.6, "r²SCAN": 84.6, "PBEsol": 79.8, "LDA": 78.9, "HSE06": 80.2, "RPA@r²SCAN": 83.9}, {"member": "n = 1 (Hf31LaO63F)", "r²SCAN+rVV10": 85.9, "r²SCAN": 84.2, "PBEsol": 81.5, "LDA": 77.9, "HSE06": 78.7}, {"member": "n = 2 (Hf30La2O62F2)", "r²SCAN+rVV10": 68.6, "r²SCAN": 66.4, "PBEsol": 63.4, "LDA": 63.9, "HSE06": 64.2}, {"member": "n = 4 (Hf28La4O60F4)", "r²SCAN+rVV10": 73.5, "r²SCAN": 63.7, "PBEsol": 66.2, "LDA": 72.4, "HSE06": 63.8}], "agreement": {"margin": 2.0, "all methods": {"on_each_member's_sign": {"agree": 4, "disagree": 0}, "on_each_pair's_order": {"agree": 4, "disagree": 1, "too_close_to_tell": 1}}, "r²SCAN against r²SCAN+rVV10": {"on_each_member's_sign": {"agree": 4, "disagree": 0}, "on_each_pair's_order": {"agree": 4, "disagree": 1, "too_close_to_tell": 1}, "mean_difference": -3.67, "mean_absolute_difference_as_percent_of_the_mean_size": 4.7, "mean_absolute_difference_in_changes_between_members_as_percent_of_their_mean_size": 42.0}, "PBEsol against r²SCAN+rVV10": {"on_each_member's_sign": {"agree": 4, "disagree": 0}, "on_each_pair's_order": {"agree": 5, "disagree": 0, "too_close_to_tell": 1}, "mean_difference": -5.67, "mean_absolute_difference_as_percent_of_the_mean_size": 7.2, "mean_absolute_difference_in_changes_between_members_as_percent_of_their_mean_size": 14.5}, "LDA against r²SCAN+rVV10": {"on_each_member's_sign": {"agree": 4, "disagree": 0}, "on_each_pair's_order": {"agree": 5, "disagree": 0, "too_close_to_tell": 1}, "mean_difference": -5.12, "mean_absolute_difference_as_percent_of_the_mean_size": 6.5, "mean_absolute_difference_in_changes_between_members_as_percent_of_their_mean_size": 35.5}, "HSE06 against r²SCAN+rVV10": {"on_each_member's_sign": {"agree": 4, "disagree": 0}, "on_each_pair's_order": {"agree": 4, "disagree": 0, "too_close_to_tell": 2}, "mean_difference": -6.67, "mean_absolute_difference_as_percent_of_the_mean_size": 8.5, "mean_absolute_difference_in_changes_between_members_as_percent_of_their_mean_size": 27.7}}}, {"quantity": "the barrier to uniform reversal across the cation planes, in meV per formula unit", "methods_and_checks": ["DFT, from structures that the learned potential PET-MAD proposed. Each semilocal functional has its own relaxations, and any other method is a single point on those of r²SCAN+rVV10. A barrier is its top over the starting state, so it leaves out the larger climb from any lower structure on the way. Barriers have no measured values. The nearest checks against measurements follow, for r²SCAN+rVV10. The steepest slope of a uniform reversal's energy against its polarisation, on the route where it's least, against the coercive fields along c of (111) HfO2 films with Ce, Y or Zr: 7.7 times as large on 5 values (mark 50%). This missed our marks. Films switch by nuclei and moving walls."], "members": [{"member": "n = 0 (Hf32O64)", "r²SCAN+rVV10": 167.7, "r²SCAN": 182.0, "PBEsol": 170.5, "LDA": 166.2, "HSE06": 200.1, "RPA@r²SCAN": 180.2}, {"member": "n = 1 (Hf31LaO63F)", "r²SCAN+rVV10": 159.0, "r²SCAN": 171.3, "PBEsol": 161.5, "LDA": 159.5, "HSE06": 188.5}, {"member": "n = 2 (Hf30La2O62F2)", "r²SCAN+rVV10": 165.8, "r²SCAN": 176.8, "PBEsol": 165.6, "LDA": 164.7, "HSE06": 193.3}, {"member": "n = 4 (Hf28La4O60F4)", "r²SCAN+rVV10": 149.2, "r²SCAN": 158.1, "PBEsol": 149.5, "LDA": 150.0, "HSE06": 173.8}], "agreement": {"margin": 2.0, "all methods": {"on_each_member's_sign": {"agree": 4, "disagree": 0}, "on_each_pair's_order": {"agree": 5, "disagree": 0, "too_close_to_tell": 1}}, "r²SCAN against r²SCAN+rVV10": {"on_each_member's_sign": {"agree": 4, "disagree": 0}, "on_each_pair's_order": {"agree": 5, "disagree": 0, "too_close_to_tell": 1}, "mean_difference": 11.6, "mean_absolute_difference_as_percent_of_the_mean_size": 7.2, "mean_absolute_difference_in_changes_between_members_as_percent_of_their_mean_size": 28.1}, "PBEsol against r²SCAN+rVV10": {"on_each_member's_sign": {"agree": 4, "disagree": 0}, "on_each_pair's_order": {"agree": 5, "disagree": 0, "too_close_to_tell": 1}, "mean_difference": 1.35, "mean_absolute_difference_as_percent_of_the_mean_size": 0.9, "mean_absolute_difference_in_changes_between_members_as_percent_of_their_mean_size": 18.0}, "LDA against r²SCAN+rVV10": {"on_each_member's_sign": {"agree": 4, "disagree": 0}, "on_each_pair's_order": {"agree": 5, "disagree": 0, "too_close_to_tell": 1}, "mean_difference": -0.325, "mean_absolute_difference_as_percent_of_the_mean_size": 0.6, "mean_absolute_difference_in_changes_between_members_as_percent_of_their_mean_size": 13.6}, "HSE06 against r²SCAN+rVV10": {"on_each_member's_sign": {"agree": 4, "disagree": 0}, "on_each_pair's_order": {"agree": 5, "disagree": 0, "too_close_to_tell": 1}, "mean_difference": 28.5, "mean_absolute_difference_as_percent_of_the_mean_size": 17.8, "mean_absolute_difference_in_changes_between_members_as_percent_of_their_mean_size": 40.8}}}, {"quantity": "the barrier on the lowest free path found, in meV per formula unit", "methods_and_checks": ["DFT, from structures that the learned potential PET-MAD proposed. Each semilocal functional has its own relaxations, and any other method is a single point on those of r²SCAN+rVV10. A barrier is its top over the starting state, so it leaves out the larger climb from any lower structure on the way. On a free path the rows of atoms needn't reverse in step, so its barrier depends on the cell's size. The main method is r²SCAN+rVV10. The other methods have only the saddle that is highest in the main one. Barriers have no measured values. The nearest checks against measurements follow, for r²SCAN+rVV10. The steepest slope of a uniform reversal's energy against its polarisation, on the route where it's least, against the coercive fields along c of (111) HfO2 films with Ce, Y or Zr: 7.7 times as large on 5 values (mark 50%). This missed our marks. Films switch by nuclei and moving walls."], "members": [{"member": "n = 0 (Hf32O64)", "r²SCAN+rVV10": 60.9, "r²SCAN": 65.4, "PBEsol": 60.0, "LDA": 59.7}, {"member": "n = 1 (Hf31LaO63F)", "r²SCAN+rVV10": 60.7, "r²SCAN": 64.3, "PBEsol": 59.5, "LDA": 60.1}, {"member": "n = 2 (Hf30La2O62F2)", "r²SCAN+rVV10": 52.6, "r²SCAN": 56.8, "LDA": 51.0}, {"member": "n = 4 (Hf28La4O60F4)", "note": "Its own record lists a doubt. In LDA no saddle was found near the free path's top, so it has no value there.", "r²SCAN+rVV10": 55.6, "r²SCAN": 46.9, "PBEsol": 48.2, "HSE06": 46.8}]}, {"quantity": "the polarisation that reverses by the tetragonal structure, in μC/cm²", "methods_and_checks": ["DFT, from structures that the learned potential PET-MAD proposed. Each semilocal functional has its own relaxations, and any other method is a single point on those of r²SCAN+rVV10. The nearest checks against measurements follow, for r²SCAN+rVV10. The polarisation by the tetragonal route, against spontaneous ones inferred from Y-doped HfO2 films: 12% off on 3 values (mark 20%). This met our marks. That polarisation, against √3 times the remanent one of (111) HfO2 films with Ce, Y or Zr: 2.1 times as large on 5 values (mark 20%); the changes are 46% off; 2 of 2 go the right way. This missed our marks. A remanent value counts only the part of a film that is polar and switches."], "members": [{"member": "n = 0 (Hf32O64)", "r²SCAN+rVV10": 53.9, "r²SCAN": 52.2, "PBEsol": 54.4, "LDA": 56.9}, {"member": "n = 1 (Hf31LaO63F)", "r²SCAN+rVV10": 52.3, "r²SCAN": 50.3, "PBEsol": 52.5, "LDA": 54.9}, {"member": "n = 2 (Hf30La2O62F2)", "r²SCAN+rVV10": 48.4, "r²SCAN": 46.6, "PBEsol": 48.7, "LDA": 50.9}, {"member": "n = 4 (Hf28La4O60F4)", "r²SCAN+rVV10": 43.7, "r²SCAN": 41.1, "PBEsol": 43.6, "LDA": 46.0}], "agreement": {"margin": 0.3, "all methods": {"on_each_member's_sign": {"agree": 4, "disagree": 0}, "on_each_pair's_order": {"agree": 6, "disagree": 0}}, "r²SCAN against r²SCAN+rVV10": {"on_each_member's_sign": {"agree": 4, "disagree": 0}, "on_each_pair's_order": {"agree": 6, "disagree": 0}, "mean_difference": -2.02, "mean_absolute_difference_as_percent_of_the_mean_size": 4.1, "mean_absolute_difference_in_changes_between_members_as_percent_of_their_mean_size": 8.4}, "PBEsol against r²SCAN+rVV10": {"on_each_member's_sign": {"agree": 4, "disagree": 0}, "on_each_pair's_order": {"agree": 6, "disagree": 0}, "mean_difference": 0.225, "mean_absolute_difference_as_percent_of_the_mean_size": 0.6, "mean_absolute_difference_in_changes_between_members_as_percent_of_their_mean_size": 5.5}, "LDA against r²SCAN+rVV10": {"on_each_member's_sign": {"agree": 4, "disagree": 0}, "on_each_pair's_order": {"agree": 6, "disagree": 0}, "mean_difference": 2.6, "mean_absolute_difference_as_percent_of_the_mean_size": 5.2, "mean_absolute_difference_in_changes_between_members_as_percent_of_their_mean_size": 6.4}}}, {"quantity": "the polarisation that reverses across the cation planes, in μC/cm²", "methods_and_checks": ["DFT, from structures that the learned potential PET-MAD proposed. Each semilocal functional has its own relaxations, and any other method is a single point on those of r²SCAN+rVV10. The nearest checks against measurements follow, for r²SCAN+rVV10. The polarisation by the tetragonal route, against spontaneous ones inferred from Y-doped HfO2 films: 12% off on 3 values (mark 20%). This met our marks. That polarisation, against √3 times the remanent one of (111) HfO2 films with Ce, Y or Zr: 2.1 times as large on 5 values (mark 20%); the changes are 46% off; 2 of 2 go the right way. This missed our marks. A remanent value counts only the part of a film that is polar and switches."], "members": [{"member": "n = 0 (Hf32O64)", "r²SCAN+rVV10": 68.2, "r²SCAN": 69.3, "PBEsol": 67.7, "LDA": 67.4}, {"member": "n = 1 (Hf31LaO63F)", "r²SCAN+rVV10": 66.8, "r²SCAN": 67.9, "PBEsol": 66.5, "LDA": 66.2}, {"member": "n = 2 (Hf30La2O62F2)", "r²SCAN+rVV10": 67.5, "r²SCAN": 68.7, "PBEsol": 67.4, "LDA": 67.2}, {"member": "n = 4 (Hf28La4O60F4)", "r²SCAN+rVV10": 65.3, "r²SCAN": 66.2, "PBEsol": 65.5, "LDA": 65.5}], "agreement": {"margin": 0.3, "all methods": {"on_each_member's_sign": {"agree": 4, "disagree": 0}, "on_each_pair's_order": {"agree": 5, "disagree": 0, "too_close_to_tell": 1}}, "r²SCAN against r²SCAN+rVV10": {"on_each_member's_sign": {"agree": 4, "disagree": 0}, "on_each_pair's_order": {"agree": 6, "disagree": 0}, "mean_difference": 1.08, "mean_absolute_difference_as_percent_of_the_mean_size": 1.6, "mean_absolute_difference_in_changes_between_members_as_percent_of_their_mean_size": 9.6}, "PBEsol against r²SCAN+rVV10": {"on_each_member's_sign": {"agree": 4, "disagree": 0}, "on_each_pair's_order": {"agree": 5, "disagree": 0, "too_close_to_tell": 1}, "mean_difference": -0.175, "mean_absolute_difference_as_percent_of_the_mean_size": 0.4, "mean_absolute_difference_in_changes_between_members_as_percent_of_their_mean_size": 24.5}, "LDA against r²SCAN+rVV10": {"on_each_member's_sign": {"agree": 4, "disagree": 0}, "on_each_pair's_order": {"agree": 5, "disagree": 0, "too_close_to_tell": 1}, "mean_difference": -0.375, "mean_absolute_difference_as_percent_of_the_mean_size": 0.7, "mean_absolute_difference_in_changes_between_members_as_percent_of_their_mean_size": 35.1}}}]}